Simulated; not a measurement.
{"formula": "GdAg3Br6", "space_group": "C2", "property": "band gap", "method": {"name": "HSE06, without phonons or spin–orbit coupling", "program": "dft", "known_error": "In our tests on 80 compounds of Cu or Ag, HSE06 missed the measured gap by 0.35 eV on average, and was usually too narrow."}, "notes": ["The least direct gap is taken within one spin.", "HSE06's band edges were sought on its k-mesh, at points where the ground state's bands lie at or near their edges, and where its own levels pointed to a narrower gap. So a place that symmetry doesn't fix is usually taken from those bands, and is only rough.", "HSE06 with spin–orbit coupling isn't set up here for magnets.", "Coordinates of k are in the reciprocal axes of the conventional cell.", "The remaining notes are on the crystal's structure and ground state.", "r²SCAN+rVV10 can choose the wrong magnetic order, or give one to a crystal that really has none."], "caution": "The crystal's structure or ground state is in some doubt; see the notes after the results.", "values": {"band_gap_eV": 3.29, "gap_type": "indirect", "valence_top_at": "near k = (0.39, 0, 0.36)", "conduction_bottom_at": "Γ", "least_direct_gap_eV": 3.48, "least_direct_gap_at": "Γ", "band_gap_with_spin_orbit_eV": null}, "structure": {"cell": {"a": 7.015, "b": 12.089, "c": 6.99, "beta": 109.52}, "sites": [["Ag", "2a", 0, 0, 0], ["Ag", "2a", 0, 0.3425, 0], ["Ag", "2b", 0, 0.834, 0.5], ["Gd", "2a", 0, 0.6718, 0], ["Br", "4c", 0.248, 0.8361, 0.2562], ["Br", "4c", 0.248, 0.172, 0.2442], ["Br", "4c", 0.2482, 0.5079, 0.2527]], "relaxed_in": "r²SCAN+rVV10", "starting_structure": "a calculated one, made by putting other elements into a structure from the Materials Project or the Crystallography Open Database and relaxing it with the learned potential PET-OMat"}, "ground_state": {"method": "r²SCAN+rVV10", "program": "dft", "energy_above_hull_meV_per_atom": 24, "band_gap_eV": 2.15, "magnetic_order": "ferromagnetic", "kind_of_order_is_decided_in_this_method": false}, "notes_on_the_results": {"notes": ["Both edges belong to the majority spin.", "The remaining notes are on the crystal's structure and ground state.", "The magnetic order is undecided, since the lowest states are too close to rank with confidence."]}, "run_times": {"this_property": ["HSE06 single point with band energies (10 atoms, 3×3×3 k-mesh, bands at 9 k-points, spin-polarised): 27 s on 16 vCPUs (AMD EPYC)."]}}